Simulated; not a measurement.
{"formula": "Ag3CuIn4Te8", "space_group": "P-4", "property": "vacancy", "of": {"defect": "In vacancy", "site": ["In", "2g", 0, 0.5, 0.7464], "charge": 0}, "method": {"name": "r²SCAN+rVV10 supercell, relaxed in a fixed cell", "program": "dft", "known_error": "In 25 pure metals the vacancy's energy was 0.3 eV from the measured one on average and up to 1.1 eV off, and five vacancies other than O's in compounds with a gap were 0.2 to 1.1 eV too low; no alloy or metallic compound was checked, and of magnetic compounds only two oxides, whose O vacancies were 0.3 and 0.9 eV too high."}, "notes": ["It is in a supercell of 64 atoms that repeats every 12.8 Å.", "In the compound the chemical potential of In is at most its element's, and wherever it is lower, the vacancy costs less by as much.", "This functional tends to spread holes that may really be localised, with a distortion and a deep level, and no starting structure was made to localise a single one.", "Only the neutral defect was calculated, though in a crystal with a gap a charged one may cost less.", "An element's sites are numbered in the order in which the structure lists them.", "The values leave out spin–orbit coupling.", "The remaining notes are on the crystal's structure and ground state.", "The ground state's two gaps alone don't show whether spin–orbit coupling has inverted the bands.", "r²SCAN+rVV10 puts Cu's and Ag's filled d levels too high, so such a compound's gap is typically 0.6 to 1.1 eV too narrow, and can close.", "With spin–orbit coupling a gap in r²SCAN+rVV10 is usually too narrow, unless the bands are inverted, so it needn't be nearer the real one than the gap without."], "values": {"formation_energy_with_its_atom_put_in_its_element_eV": 2.48, "the_same_with_no_atom_moved_eV": 3.19, "element_as": "fcc In (space group Fm-3m)", "change_of_net_moment_muB": null}, "structure": {"cell": {"a": 6.39, "c": 12.734}, "sites": [["Ag", "1a", 0, 0, 0], ["Ag", "2g", 0, 0.5, 0.2578], ["Cu", "1d", 0.5, 0.5, 0.5], ["In", "1b", 0, 0, 0.5], ["In", "1c", 0.5, 0.5, 0], ["In", "2g", 0, 0.5, 0.7464], ["Te", "4h", 0.2424, 0.2506, 0.1276], ["Te", "4h", 0.2641, 0.7336, 0.3834]], "relaxed_in": "r²SCAN+rVV10", "starting_structure": "a calculated one from the Materials Project"}, "ground_state": {"method": "r²SCAN+rVV10", "program": "dft", "energy_above_hull_meV_per_atom": 5, "magnetic_order": "none"}, "notes_on_the_results": {"notes": ["Of the sites that DFT relaxed, the cheapest is In3.", "Relaxing moves the nearest atoms: 4 Te by 0.31 to 0.43 Å inwards.", "It has no moment in this cell, where both spins share an odd number of electrons equally, though a lone vacancy would have at least one unpaired. The crystal's gap in r²SCAN+rVV10 is 0.50 eV, and the vacancy leaves 3.0 holes in the valence band or near it. Electrons or holes crowd the band of so small a cell, and an estimate of that, 0.09 eV, has been taken off the energy.", "A learned potential (PET-OMat) gave DFT its first guesses, and found no other low minimum by pushing the atoms around this vacancy. From the undistorted crystal, DFT reached the same energy. 12 further starting structures for DFT had a new bond between two of the vacancy's anions, or one anion moved into the empty site. Those gave no clearly lower form. Also relaxed: In2 from its first guess, 0.03 eV higher (its largest move is Te's 0.38 Å); In1 from its first guess, 0.04 eV higher (its largest move is Te's 0.30 Å); In3 from a starting structure with bonded anions, 0.29 eV higher (its largest move is Te's 0.88 Å and its shortest new contact is Te–Te at 2.86 Å); In2 from a starting structure with bonded anions, 0.39 eV higher; In3 from a starting structure with bonded anions, 0.41 eV higher; In1 from a starting structure with bonded anions, 0.48 eV higher. A hybrid might put the form with bonded anions lowest, since a functional without exact exchange favours holes that are spread out. HSE with 34.5% exact exchange and spin–orbit coupling puts the Te–Te pair of CdTe's Cd vacancy 0.52 eV under the tetrahedral form (Kavanagh et al., arXiv:2103.00984)."]}, "run_times": {"this_property": ["The learned potential PET-OMat, relaxations of a supercell with a vacancy (63 atoms, 3 defect positions): 70 s on 16 vCPUs (AMD EPYC).", "r²SCAN+rVV10 relaxation in a fixed cell, 19 runs (9 k-points): from 65 s (63 atoms, 6 steps) to 8.7 min (63 atoms, 13 steps) on 16 vCPUs, summing to 74 min.", "r²SCAN+rVV10 single point, 42 runs (63 atoms): from 45 s (9 k-points) to 5.3 min (9 k-points, spin-polarised) on 16 vCPUs, summing to 2.0 h.", "r²SCAN+rVV10 single point (16 atoms, 36 k-points): 23 s on 4 vCPUs (Intel Xeon).", "Together these used 53 vCPU-hours.", "Its runs, timed or not, include those on the perfect crystal, but not any shared ones behind its element's energy."]}}